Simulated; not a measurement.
{"formula": "Ba2Y2O5", "space_group": "C2/m", "property": "point defect", "of": {"defect": "Mn on Y's site"}, "method": {"name": "HSE06 supercell at one k-point, with the atoms held where r²SCAN left them after a search in PBEsol, and corrected for its size", "program": "VASP 6.6.1, with our DFT code for the band gap and the permittivities, and pydefect 0.10.1 for the correction", "known_error": "Twelve levels of V to Ni in five semiconductors, none an oxide or halide, lay 0.2 eV too near the valence band on average and up to 0.75."}, "notes": ["Charges from +4 to −2 were calculated, in a supercell of 72 atoms whose images lie 11.1 Å apart. There, at one mean-value k-point, away from Γ, VASP relaxed 46 defect structures with PBEsol, and then, with r²SCAN, the best at each charge that the defect held. A relaxation stops, often at its first step in the second functional, once it is predicted to gain under 4 meV more in the first or 8 meV in the second, and that gain is counted. One that runs out of steps may have up to 50 meV left. The size correction (after Kumagai and Oba) uses a static permittivity of 13.9 to 19.9 by axis.", "VASP then ran HSE06 on five of the defect's structures and on the perfect cell, with the atoms held. Those are the states that were stable in r²SCAN or might become so, with any other spin that lay lowest in PBEsol but that neither of the two could hold, and the hybrid hasn't tested any other charge. The valence-band top is the perfect cell's highest level, moved by r²SCAN's step from its k-point to the true top, and the gap of 4.3 eV is HSE06's by our DFT code.", "Only the nearest neighbours are listed, so longer bonds may be left out.", "The remaining notes are on the crystal's structure and ground state.", "The gap in r²SCAN is typically 20 to 30% too narrow, by our tests."], "caution": "Some of these results are doubtful; see the notes after them.", "structure": {"cell": {"a": 12.346, "b": 4.299, "c": 7.082, "beta": 123.71}, "sites": [["Ba", "4i", 0.3702, 0, 0.0214], ["Y", "4i", 0.1125, 0, 0.4132], ["O", "2a", 0, 0, 0], ["O", "4i", 0.1133, 0, 0.7265], ["O", "4i", 0.3442, 0, 0.6188]], "relaxed_in": "r²SCAN", "starting_structure": "a calculated one from the Alexandria database"}, "values": {"host_band_gap_eV": 4.35, "stable_charges": [2, 1, 0, -1], "further_charges_may_be_stable": true, "transition_levels": [{"charges": "+2/+1", "above_valence_band_eV": 0.6, "below_conduction_band_eV": 3.74}, {"charges": "+1/0", "above_valence_band_eV": 1.24, "below_conduction_band_eV": 3.11}, {"charges": "0/-1", "above_valence_band_eV": 1.99, "below_conduction_band_eV": 2.36}]}, "ground_state": {"method": "r²SCAN", "program": "our DFT code", "energy_above_hull_meV_per_atom": 56, "magnetic_order": "none"}, "notes_on_the_results": {"notes": ["As the Fermi level rises through the gap, the defect's charge goes from +2 to +1, then 0, then −1. (+2/+1) lies 0.60 eV above the valence-band top and 3.74 eV below the conduction-band bottom. (+1/0) lies 1.24 eV above the valence-band top and 3.11 eV below the conduction-band bottom. (0/−1) lies 1.99 eV above the valence-band top and 2.36 eV below the conduction-band bottom.", "Counting from the valence-band top, the study from r²SCAN's energies, in the same gap, has (+2/+1) at 1.07 eV; (+1/0) at 1.77 eV; (0/−1) at 2.44 eV.", "At a charge of +2, with two unpaired electrons and 90% of the atoms' spin on one Mn, it has 5 O at 1.70 to 2.00 Å, where Y had 6 O at 2.21 to 2.45 Å (of which 1 O is now 3.34 Å away), and lies 0.5 Å off the site, and 2 O atoms have moved 0.8 Å towards the defect's site. At a charge of +1, with three unpaired electrons and 97% of the atoms' spin on one Mn, it has 5 O at 1.83 to 2.00 Å, where Y had 6 O at 2.21 to 2.45 Å (of which 1 O is now 3.25 Å away), and lies 0.5 Å off the site. At a charge of 0, with four unpaired electrons and 97% of the atoms' spin on one Mn, it has 5 O at 1.94 to 2.54 Å, where Y had 6 O at 2.21 to 2.45 Å (of which 1 O is now 2.77 Å away). At a charge of −1, with five unpaired electrons and 96% of the atoms' spin on one Mn, it has 4 O at 2.05 to 2.17 Å, where Y had 6 O at 2.21 to 2.45 Å (of which 2 O are now 2.99 to 3.03 Å away), and lies 0.4 Å off the site.", "At a charge of +4 at least one starting structure didn't settle, or rearranged the whole cell, and is left out. Where Mn has a partly filled d or f shell, its levels are less sure, since its structures and spins come from semilocal functionals, and a hybrid too can misplace such a shell. At a charge of +4 a state with four unpaired electrons lay lowest in PBEsol, but had some of its charge in a band. So the one that was kept, with no unpaired electrons, may be an excited state, and that charge more stable than it seems.", "These further numbers aren't settled. A state at a charge of +4 isn't counted, since a carrier is held only weakly or loosely, and a distortion that wasn't calculated might trap it. If it is counted, then by HSE06's own states, at +4, +2, +1, 0 and −1, (+4/+2) lies 0.25 eV above the valence-band top. The energy of so spread a hole depends on the cell. At its one k-point, the perfect crystal's highest filled level lies 0.05 eV below the valence-band top, and the hole gains up to 0.10 eV by exchange with itself.", "HSE06 often makes so wide a gap too narrow, by a few tenths of an eV or, in the widest, by over 2 eV, so levels may lie further from one edge or both than is given, and one just inside the true gap may be missed.", "The remaining notes are on the crystal's structure and ground state.", "Another structure of this formula, one built by analogy in space group Pbam, lies 5 meV per atom below the crystal."]}, "run_times": {"this_property": ["Our DFT code, r²SCAN single point (9 atoms, 72 k-points): 7 s on 4 vCPUs (Intel Xeon Platinum 8488C).", "Our DFT code, HSE06 single point with band energies (9 atoms, 36 k-points, bands at 3 k-points): 29 s on 16 vCPUs (AMD EPYC).", "Our DFT code, r²SCAN single point with band energies (9 atoms, 135 k-points, bands at 4 k-points): 6 s on 4 vCPUs (AMD EPYC 9R45).", "Our DFT code, r²SCAN DFPT Γ-point phonons, permittivity and Born charges with their ground state (9 atoms, 72 k-points, further k-points of its own for the field's response): 19 s on 16 vCPUs (AMD EPYC).", "pydefect, finite-size charge corrections, 49 runs: 2 to 4 s each on 4 vCPUs, summing to 2.2 min.", "Its runs, timed or not, include those on the perfect crystal, and the semilocal search for the defect's structures."]}}